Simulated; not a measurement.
{"formula": "Am2O2At", "space_group": "C2/m", "property": "band gap", "method": {"name": "HSE06, without phonons or spin–orbit coupling", "program": "our DFT code", "known_error": "We have no test on such magnets, and in our tests on four magnetic dioxides of actinides HSE06 missed the measured gap by 0.3 eV on average."}, "notes": ["The least direct gap is taken within one spin.", "With americium this gap may depend on the code: in our one test, of its diiodide, VASP's was 0.4 eV narrower than our DFT code's.", "HSE06's band edges were sought on its k-mesh, at points where the ground state's bands lie at or near their edges, and where its own levels pointed to a narrower gap. So a place that symmetry doesn't fix is usually taken from those bands, and is only rough.", "HSE06 with spin–orbit coupling isn't set up here for magnets.", "Spin–orbit coupling, which is left out, splits a partly filled f shell, and may change this gap markedly.", "Coordinates of k are in the reciprocal axes of the conventional cell.", "The remaining notes are on the crystal's structure and ground state.", "Nearly all the compounds of Am and At from which the hull is built are copies of like elements' compounds, so a missing competing phase is likelier than usual.", "Spin–orbit coupling, left out unless a result names it, is strong in At. In our r²SCAN tests it raised four astatides' formation energies by 0.2 eV per At atom, lowered KAtF₄'s by as much, and narrowed the astatides' gaps by up to 0.9 eV.", "A partly filled 5f shell has several states in r²SCAN, and a calculation can end in one that is up to 0.1 eV per atom above the lowest, with another gap and another ranking of the magnetic orders. In our tests, r²SCAN's volumes for metals with moments on americium ran from 4 to 15% too large. In our tests against measurement, r²SCAN bound trivalent americium too weakly, by about 0.8 eV for each Am atom, and tetravalent by 0.4. So it can make americium divalent where it really isn't.", "The ground state's moments on americium are the spins alone, without the orbital moments that spin–orbit coupling brings. In trivalent americium, the usual kind, the orbital moment cancels the spin, so americium may really have no moment.", "DFT can miss strong correlation in the 5f bands of americium, so the real states at the Fermi level may be quite different.", "Without a U, r²SCAN can turn an insulating oxide or halide with moments into a metal.", "r²SCAN can give a metal moments that are too large, or that the real one lacks, and can choose the wrong order."], "caution": "The crystal's structure or ground state is in some doubt; see the notes after the results.", "structure": {"cell": {"a": 12.873, "b": 4.071, "c": 10.037, "beta": 117.37}, "sites": [["Am", "4i", 0.0141, 0, 0.2736], ["Am", "4i", 0.3423, 0, 0.9423], ["O", "4i", 0.1569, 0, 0.9418], ["O", "4i", 0.4705, 0, 0.835], ["At", "4i", 0.3266, 0, 0.3778]], "relaxed_in": "r²SCAN", "starting_structure": "a guess, made by putting other elements into another crystal's structure, with its cell estimated from like compounds, by learned potentials and a fit to DFT's volumes"}, "values": {"band_gap_eV": 0.32, "gap_type": "indirect", "valence_top_at": "near k = (1, 0.33, −0.33)", "conduction_bottom_at": "Γ", "least_direct_gap_eV": 0.46, "least_direct_gap_at": "Γ", "band_gap_with_spin_orbit_eV": null}, "ground_state": {"method": "r²SCAN", "program": "our DFT code", "energy_above_hull_meV_per_atom": 0, "band_gap_eV": 0.0, "band_gap_with_spin_orbit_eV": 0.0, "magnetic_order": "ferromagnetic"}, "notes_on_the_results": {"notes": ["Both edges belong to the majority spin.", "The remaining notes are on the crystal's structure and ground state.", "Spin–orbit coupling takes the ground state's density of states at the Fermi level from 0.41 to 0.94 per eV per atom. So large a change may come from a sharp peak, and is then unreliable."]}, "run_times": {"this_property": ["Our DFT code, HSE06 single point with band energies, 3 runs (10 atoms, 81 k-points, spin-polarised): from 8.4 min to 13 min (both of those: bands at 8 k-points) on 16 vCPUs (AMD EPYC), summing to 34 min.", "Our DFT code, PBEsol+U single point, 2 runs (10 atoms, 16 k-points, spin-polarised): 16 to 18 s each on 4 vCPUs (Intel Xeon).", "Our DFT code, PBEsol+U search for the lowest filling of the orbitals (10 atoms, 16 k-points, spin-polarised, light settings): 93 s on 4 vCPUs (Intel Xeon).", "Together these used 9.2 vCPU-hours."]}}